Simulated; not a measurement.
{"film": "amorphous In₂O₃", "defect": "one added O", "series": "Added O atoms in amorphous In₂O₃, from site to site", "method": "Plane-wave PAW DFT in our DFT code, at the one k-point (¼, ¼, ¼) and at the film's own fixed lattice. r²SCAN found the structures, with the middle of a smooth cutoff at 330 eV in the searches and then at 540 eV. HSE06, DD-PBE0 and HISS are single points at those structures, at 510 eV. DD-PBE0 has 1/ε∞ = 0.243 of exact exchange, by the film's calculated ε∞, and HISS is a double range-separated hybrid. An even number of electrons was relaxed without spin, and then tested for a lower magnetic state in r²SCAN, but in the hybrids only at a peroxide's saddles with a narrow gap. \"HSE06, relaxed\" is no single point, but has each structure converged again in HSE06. At each charge DFT relaxed starting structures about the site. Where a first round of those gave a form of the wanted sort, with an even number of electrons, a learned potential proposed more. The lowest form of that sort was taken, which needn't be the lowest in the cell. Where hops were searched, it then settled, step by step, into any lower minimum that it reaches with its charge kept, either over less than 0.2 eV or, if that minimum is no hop away, by a way no higher than its lowest hop. The film wasn't annealed about it. At −2 the added O is an oxide ion like the rest, and is taken to be the one that is left over when all O are matched to the perfect film's sites by the least movement. At 0 two O are bonded, as a peroxide. The first starts lay within about 3.5 Å of the chosen O, and were followed wherever they relaxed to. The charge −1, which has one hole within 4.2 Å of the added O, was searched from their forms. A single hole counts as trapped if two atoms have at least 0.45 of its spin in r²SCAN, by Hirshfeld's moments. r²SCAN tends to spread a hole, and to distort the film too little about it. It may find none where a hybrid would, and the hybrids' single points may bind one too weakly. That, or a missed form, would make the correlation energy U too low. So a hole was also relaxed in HSE06 directly, with the metals pushed back from one O near the defect, and the spin set there. It began from r²SCAN's lowest minimum, or from the form with no hole, and r²SCAN's starts may include its result. In \"HSE06, relaxed\", levels and comparisons between sites take the lower of the two forms, unless that hole went over 4.2 Å away. Where it's over 0.1 eV the lower, those comparisons leave out the other methods' values that involve this charge, as a film's means always do. They leave out those values in every method where HSE06's hole didn't stay at the defect, and r²SCAN's lies over 0.2 eV above one that spread or went elsewhere. A formation energy has the Fermi level at the same method's conduction edge, counts O from ½O₂ at rest, and has Kumagai and Oba's correction for a charge's images. A level (q/q′) is the Fermi level at which those charges' lowest forms tie. Unless they say otherwise, levels are counted from the same method's conduction edge in the perfect cell, with its atoms at rest, so a positive one is in the band. The valence edge is that cell's highest filled level, and a level under it means that the holes would rather be in the band. Two charges' forms may lie at different places, and what is calculated from both then includes the energy of that move. The edges are from a 2×2×2 mesh through Γ. Electrons that spread over more than a quarter of the atoms are the band's, and give no value. Atoms' charges and spins, lengths and harmonic wavenumbers are r²SCAN's, the last with all but the defect's own atoms held. A free energy adds the ideal gases, those atoms' modes and an O₂'s spin states, less the chosen O's three modes for each O of the film that those atoms include or replace, and no other change in the film's vibrations or edges. To see whether the glass itself had relaxed, each of r²SCAN's forms was undone and relaxed, which can miss a gain. A form one hop away wasn't, and may include one. It's the end of a hop that was recorded, and others may end lower. In, Ga and Zn count as bonded to O, F or N within 2.65, 2.35 and 2.5 Å, and to Cl within 0.35 more. Two anions are bonded within 2.1 Å, or 2.3 with Cl. A metal's count of O leaves out an added O₂. Its bond to O is broken or made if it passes that length by 0.15 Å on both sides. Coordinates are in Å from the middle of the defect's anions, or from the O that has most of a lone hole, as are a form's distances to the chosen site and to other forms. The film's change leaves out any atom that is added or taken out, with its bonds.", "film's_making": "The film is modelled by 7 cubic, periodic and stoichiometric cells of 180 atoms, with no surface and no hydrogen of their own. A learned potential cooled each from a melt, at 30 K/ps from 1,900 to 700 K, at no pressure. Most compositions were cooled more slowly, but those like this one then tend to crystallise. 5 more of this film's cells were dropped for beginning to crystallise. r²SCAN relaxed the cells to zero pressure, though a cube keeps a shear stress of about 1 GPa, and aged them: it put a vacancy (neutral, and +2) or a proton at each O, or a hydride beside each metal atom, relaxed, undid that and relaxed again, and kept any form that was over 0.04 eV lower with no O–O or metal–metal bond. A wider search can still find lower ones. A sputtered or ALD film isn't made so, and its structure may differ.", "known_errors": "At 30 sites of ten such defects in three compositions, r²SCAN's search was repeated with up to twice the starts and other random shakes. Of their 55 forms, 51 kept their energy within 0.05 eV. The other four differed by 0.3 to 0.5 eV (20 to 35% of r²SCAN's mean gap), two each way, so a search can miss a lower form. In cells four times as large, relaxed again in r²SCAN at the lower cutoff and with no new search, 55 formation energies moved by 0.13 eV, and 39 levels by 0.12 (root mean squares; both about 9% of that gap). Those of charged added O, of two holes and of two trapped electrons moved by up to 0.5. At the same structures, 16 r²SCAN levels differed in VASP by 0.04 eV, and 47 formation energies by 0.08 (root mean squares; 3 and 6% of that gap). From each method's conduction edge, 27 two-electron levels of added O, and of N, F or Cl in an O's place, lay on average 0.60 eV higher in r²SCAN than in the RPA with G₀W₀'s edge, and 0.42 higher in HSE06 (20 and 14% of G₀W₀'s gap). DD-PBE0's and HISS's differed from the RPA's by 2 and 4% of it (root mean squares).", "lab_check": "No energy or level of this defect in an amorphous film was compared with a measurement, so those and their trends with composition are unchecked. We found no sound measured energy of a peroxide of In, Ga or Zn. In crystals, the enthalpies of making Li₂O₂, SrO₂ and BaO₂ from their metals' oxides and O₂ were compared with measured ones, at 298 K and with r²SCAN's harmonic modes. HSE06's were too high by 0.29 eV for each added O (a root mean square; 49% of their size), which misses our bar of 0.2 eV, DD-PBE0's by 49%, HISS's by 41% and r²SCAN's by 27%. HSE06's changes between metals were off by 17% of the measured changes, within our bar of 50%. HSE06's gap of amorphous InGaZnO₄ is 21% under measured ones, and DD-PBE0's and HISS's are 8 to 9% over.", "cell": {"atoms": "In72 O108", "side_Å": 13.59, "film's_density_g/cm³": 6.77}, "site": "cell 7, site 129, an O that was chosen at random, apart from its cell's others", "cell's_gap_eV": {"r²SCAN": 1.05, "HSE06": 2.04, "DD-PBE0": 2.67, "HISS": 3.0, "HSE06, relaxed": 2.14}, "calculated_static_permittivity_in_the_correction": 15.9, "charges": [{"charge": "0", "starting_structures": "45", "it_is": "a peroxide ion", "bonds": ["O–O at 1.496 Å"], "its_anions": [{"atom": "O", "its_metals_(and_how_many_O_each_has)": "In at 2.12 Å (5 O), In at 2.20 Å (6 O)", "Bader_charge_e": -0.71}, {"atom": "O", "its_metals_(and_how_many_O_each_has)": "In at 2.17 Å (5 O), In at 2.21 Å (6 O)", "Bader_charge_e": -0.7}], "from_the_chosen_site_Å": 3.04, "film's_change": {"furthest_move": "O by 0.72 Å", "move_over_0.5_Å": "1 O", "bonds_broken": "1 In–O"}, "atoms_within_3.5_Å_xyz": "O -0.74 0.00 0.10; O 0.74 0.00 -0.10; In -1.11 -0.93 -1.76; In 1.19 0.82 1.85; In -1.20 2.10 -0.35; In 1.61 -1.98 0.40; O -0.35 -2.64 -0.54; O 0.20 -1.89 2.11; O -0.19 2.52 1.50; O -1.81 1.11 -2.20; O -2.78 1.38 0.99; O 2.83 -0.62 1.50; O 0.45 3.09 -1.04; O 0.40 -1.44 -3.11", "its_own_atoms'_wavenumbers_cm⁻¹": [870, 468, 424, 376, 342, 175], "formation_energy_eV": {"r²SCAN": 0.79, "HSE06": 0.98, "DD-PBE0": 0.97, "HISS": 0.92, "HSE06, relaxed": 0.93}, "to_add_for_a_free_energy_eV": {"against": "0.2 bar of O₂"}}, {"charge": "−1", "starting_structures": "17, of which 9 trapped their charge on other atoms", "its_anions": [{"atom": "O", "its_metals_(and_how_many_O_each_has)": "In at 2.08 Å (5 O), In at 2.17 Å (6 O), In at 2.22 Å (6 O)", "Bader_charge_e": -1.17, "spin": 0.23}], "atoms_with_at_least_0.1_of_the_hole's_spin": [{"atom": "O", "its_metals_(and_how_many_O_each_has)": "In at 2.19 Å (6 O), In at 2.23 Å (6 O), In at 2.64 Å (6 O)", "Bader_charge_e": -0.89, "spin": 0.7, "is_the_defect's_own_atom": false}, {"atom": "O", "its_metals_(and_how_many_O_each_has)": "In at 2.08 Å (5 O), In at 2.17 Å (6 O), In at 2.22 Å (6 O)", "Bader_charge_e": -1.17, "spin": 0.23, "from_the_first_Å": 2.62, "is_the_defect's_own_atom": true}], "from_the_chosen_site_Å": 6.59, "film's_change": {"furthest_move": "In by 2.47 Å", "move_over_0.5_Å": "6 In and 7 O", "bonds_broken": "7 In–O", "bonds_made": "13 In–O"}, "atoms_within_3.5_Å_xyz": "O 0.00 0.00 0.00; In -0.93 -1.56 1.01; In 0.55 1.38 1.57; In -0.25 -0.65 -2.11; O -2.10 0.35 -1.53; O -0.40 -2.45 -0.94; O -0.75 0.08 2.76; O 1.63 2.44 0.12; O -1.20 2.50 1.24; O 0.65 1.16 -2.78; O 3.08 -0.25 -0.57; O 1.95 -0.04 2.59; In 2.41 1.52 -1.58; O -2.93 -0.81 1.26; In -2.43 2.39 -0.68; In 3.01 -1.29 1.24", "formation_energy_eV": {"r²SCAN": 0.03, "HSE06": 0.73, "DD-PBE0": 0.41, "HISS": 0.62, "HSE06, relaxed": 0.6}, "of_which_the_images'_correction_in_r²SCAN_eV": 0.05, "the_hole_as_it_relaxed_in_HSE06_directly,_with_that_method's_lengths_and_spins": {"its_anions": [{"atom": "O", "its_metals_(and_how_many_O_each_has)": "In at 2.04 Å (5 O), In at 2.13 Å (6 O), In at 2.21 Å (6 O)", "spin": 0.09}], "atoms_with_at_least_0.1_of_the_hole's_spin": [{"atom": "O", "its_metals_(and_how_many_O_each_has)": "In at 2.22 Å (6 O), In at 2.26 Å (6 O)", "spin": 0.86, "is_the_defect's_own_atom": false}], "from_the_chosen_site_Å": 6.52, "from_the_other_charges'_forms_Å": {"0": 5.4, "−2": 0.5}, "film's_change": {"furthest_move": "In by 2.44 Å", "move_over_0.5_Å": "5 In and 4 O", "bonds_broken": "8 In–O", "bonds_made": "11 In–O"}, "formation_energy_eV": {"HSE06, relaxed": 0.61}}}, {"charge": "−2", "starting_structures": "39", "it_is": "an oxide ion", "its_anions": [{"atom": "O", "its_metals_(and_how_many_O_each_has)": "In at 2.06 Å (5 O), In at 2.14 Å (6 O), In at 2.37 Å (6 O)", "Bader_charge_e": -1.28}], "from_the_chosen_site_Å": 6.21, "film's_change": {"furthest_move": "In by 2.45 Å", "move_over_0.5_Å": "6 In and 4 O", "bonds_broken": "7 In–O", "bonds_made": "12 In–O"}, "atoms_within_3.5_Å_xyz": "O 0.00 0.00 0.00; In -1.36 -1.32 0.80; In 0.11 1.61 1.40; In -0.68 -0.40 -2.23; O -0.83 -2.23 -1.14; In 2.32 -0.92 0.95; O 2.70 0.02 -0.84; O -1.22 0.38 2.62; O 1.19 2.67 -0.09; O 1.50 0.23 2.50; O -2.56 0.44 -1.80; O 1.37 -2.70 0.94; In 1.99 1.77 -1.80; O 0.21 1.39 -2.96; O -1.65 2.67 0.95", "its_own_atoms'_wavenumbers_cm⁻¹": [540, 444, 234], "formation_energy_eV": {"r²SCAN": -0.74, "HSE06": -0.35, "DD-PBE0": -0.94, "HISS": -0.89, "HSE06, relaxed": -0.48}, "of_which_the_images'_correction_in_r²SCAN_eV": 0.23, "to_add_for_a_free_energy_eV": {"against": "0.2 bar of O₂"}}], "between_the_charges'_forms_in_r²SCAN_Å": {"0 and −1": 5.4, "0 and −2": 5.4, "−1 and −2": 0.5}, "levels_from_the_conduction_edge_eV": {"(0/−2)": {"r²SCAN": -0.76, "HSE06": -0.66, "DD-PBE0": -0.96, "HISS": -0.91, "HSE06, relaxed": -0.71}, "(0/−1)": {"r²SCAN": -0.76, "HSE06": -0.25, "DD-PBE0": -0.57, "HISS": -0.31, "HSE06, relaxed": -0.33}, "(−1/−2)": {"r²SCAN": -0.77, "HSE06": -1.07, "DD-PBE0": -1.35, "HISS": -1.51, "HSE06, relaxed": -1.09}}, "those_levels_over_the_valence_edge_eV": {"(0/−2)": {"r²SCAN": 0.29, "HSE06": 1.38, "DD-PBE0": 1.71, "HISS": 2.09, "HSE06, relaxed": 1.44}, "(0/−1)": {"r²SCAN": 0.3, "HSE06": 1.79, "DD-PBE0": 2.1, "HISS": 2.7, "HSE06, relaxed": 1.81}, "(−1/−2)": {"r²SCAN": 0.28, "HSE06": 0.97, "DD-PBE0": 1.32, "HISS": 1.49, "HSE06, relaxed": 1.06}}, "correlation_energy_U,_the_second_electron's_level_less_the_first's_eV": {"r²SCAN": -0.01, "HSE06": -0.82, "DD-PBE0": -0.78, "HISS": -1.2, "HSE06, relaxed": -0.76}, "stablest_of_these_charges_at_the_conduction_edge,_before_any_hop": {"r²SCAN": "−2", "HSE06": "−2", "DD-PBE0": "−2", "HISS": "−2", "HSE06, relaxed": "−2"}, "those_methods_agree_on_it": true, "notes": ["At charge −2, this is the form into which it settled while its hops were searched, 1.07 eV under the first search's lowest in r²SCAN.", "At charge −1, the film doesn't go back once the defect is undone, but in r²SCAN stays 0.45 eV over where it began.", "At charge −2, the film doesn't go back once the defect is undone, but in r²SCAN stays 0.45 eV over where it began."], "note_on_the_runs": "A run of rough relaxations has up to four, with the time of all and the steps of the longest.", "run_times": ["rough r²SCAN relaxations of a search, in our DFT code, 48 runs (180 to 181 atoms): 143 to 2,730 s each on 4 vCPUs (AMD EPYC, Intel Xeon).", "relaxations with a learned potential, and not DFT, 2 runs (181 atoms): 7 to 10 s each on one shared H100.", "r²SCAN relaxation and single point, in our DFT code, 7 runs (180 to 181 atoms): 201 to 1,732 s each on 8 vCPUs (AMD EPYC, Intel Xeon).", "single points in HSE06, DD-PBE0, HISS, with the search for lower states, in our DFT code, 3 runs (181 atoms): 41 to 125 s each on one H100.", "HSE06 relaxation and single point, in our DFT code, 6 runs (180 to 181 atoms): 21 to 78 s each on one H100.", "r²SCAN force constants by finite differences, in our DFT code, 4 runs (180 to 181 atoms): 282 to 1,474 s each on 8 vCPUs (AMD EPYC, Intel Xeon).", "single points in HSE06, DD-PBE0, HISS, with the search for lower states, in our DFT code, 2 runs (181 atoms): 987 to 5,058 s each on 16 vCPUs (AMD EPYC).", "HSE06 relaxation and single point, in our DFT code, 2 runs (181 atoms): 1,120 to 5,785 s each on 16 vCPUs (Intel Xeon).", "the molecule O₂ in each method, in our DFT code (2 atoms): 53 s on one H200.", "rough r²SCAN relaxations of a search, in our DFT code (180 atoms): 52 s on 8 vCPUs (AMD EPYC).", "r²SCAN relaxation and single point, in our DFT code (180 atoms): 17 s on one H200.", "single points in HSE06, DD-PBE0, HISS, with the search for lower states, in our DFT code (180 atoms): 46 s on one H200.", "single points in r²SCAN, HSE06, DD-PBE0, HISS, with the search for lower states, in our DFT code (180 atoms): 144 s on one H200.", "single points in HSE06, with the search for lower states, in our DFT code (180 atoms): 45 s on one H200."]}